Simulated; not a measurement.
{"formula": "NiPd2Zn9", "space_group": "P-1", "property": "relaxed structure and formation energy", "method": {"name": "r²SCAN", "program": "dft", "known_error": "On alloys and other crystals with few anions or none in our tests, it missed measured formation enthalpies by 0.05 eV per atom and volumes by 1.5% on average. Its competing phases and elements may have used any of our builds. Put on one zero, their energies agreed within 0.13 meV per atom in nine of ten, but about one magnetic run in fifty ended in another state."}, "notes": ["DFT took every step of the relaxation. No distortion of lower symmetry was looked for, except any that an order of spins or orbitals brings, so the crystal may be unstable against one.", "The hull is built from a list of measured and predicted phases of these elements, in the same method. Most of those were relaxed by a learned potential and then loosely by DFT, which in a few left the potential's cell as it was.", "In our tests the cohesive energies of 22 transition metals missed by 0.4 eV per atom on average, and a compound carries its elements' errors in proportion.", "The states at the Fermi level are averaged over about 0.1 eV.", "A label such as Zn1 counts that element's sites, in the structure's order.", "The formation energy is relative to ferromagnetic fcc Ni, fcc Pd (ferromagnetic in r²SCAN, unlike the real metal; the moments lower that metal by about 10 meV per Pd atom) and hcp Zn.", "Our list of phases has no other structure of this formula, so none was compared."], "caution": "Some of these results are doubtful; see the notes after them.", "values": {"formation_energy_eV_per_atom": -0.227, "energy_above_hull_meV_per_atom": 92, "cohesive_energy_eV_per_atom": 2.4, "band_gap_eV": 0.0, "states_at_fermi_level_per_eV_per_atom": 0.28, "unenhanced_sommerfeld_coefficient_mJ_per_K2_per_mol_of_atoms": 0.67, "density_g_per_cm3": 8.68, "volume_Å3_per_atom": 13.71, "magnetic_order": "none", "dimensions_of_bonding": 3, "is_polar": false, "nearest_neighbours_Å": {"Ni–Zn": 2.53, "Pd–Zn": 2.54, "Zn–Zn": 2.58}, "neighbours": {"Ni": "10 Zn at 2.53 to 2.78 Å and 2 Pd at 2.79 Å [cuboctahedron]", "Pd": "9 Zn at 2.54 to 2.79 Å, 2 Pd at 2.78 and 2.88 Å and 1 Ni at 2.79 Å [cuboctahedron]", "Zn1": "2 Pd at 2.54 Å and 10 Zn at 2.68 to 2.85 Å [cuboctahedron]", "Zn2": "1 Ni at 2.53 Å, 2 Pd at 2.59 and 2.67 Å and 9 Zn at 2.66 to 2.87 Å [cuboctahedron]", "Zn3": "1 Ni at 2.57 Å, 3 Pd (1 at 2.57, 1 at 2.71 and 1 at 2.73 Å) and 8 Zn at 2.58 to 2.82 Å [cuboctahedron]", "Zn4": "1 Pd at 2.55 Å, 1 Ni at 2.59 Å and 10 Zn at 2.62 to 2.85 Å [cuboctahedron]", "Zn5": "8 Zn at 2.58 to 2.78 Å, 2 Ni at 2.63 and 2.78 Å and 2 Pd at 2.63 and 2.79 Å [cuboctahedron]"}, "lowest_mixture_of_other_formulas": [{"formula": "PdZn3", "space_group": "I4/mmm", "share_of_atoms": 0.667, "formation_energy_eV_per_atom": -0.376, "structure_is_from": "the Materials Project"}, {"formula": "Ni16Zn53", "space_group": "Cmce", "share_of_atoms": 0.311, "formation_energy_eV_per_atom": -0.201, "structure_is_from": "the Materials Project"}, {"formula": "NiZn", "space_group": "P4/mmm", "share_of_atoms": 0.022, "formation_energy_eV_per_atom": -0.254, "structure_is_from": "the Materials Project"}], "energy_above_that_mixture_meV_per_atom": 92, "lower_form_from_a_second_start": {"space_group": "P-1", "cell": {"a": 4.719, "b": 4.575, "c": 7.958, "alpha": 73.24, "beta": 94.7, "gamma": 98.23}, "sites": [["Ni", "1a", 0, 0, 0], ["Pd", "2i", 0.2513, 0.9024, 0.5984], ["Zn", "1h", 0.5, 0.5, 0.5], ["Zn", "2i", -0.0042, 0.3255, 0.6702], ["Zn", "2i", 0.2475, 0.235, 0.2513], ["Zn", "2i", 0.2373, 0.5779, 0.9242], ["Zn", "2i", 0.4926, 0.165, 0.8403]]}}, "structure": {"cell": {"a": 4.745, "b": 5.693, "c": 6.175, "alpha": 83.82, "beta": 83.65, "gamma": 85.89}, "sites": [["Ni", "1a", 0, 0, 0], ["Pd", "2i", 0.2525, 0.8944, 0.5896], ["Zn", "1h", 0.5, 0.5, 0.5], ["Zn", "2i", 0.0049, 0.3149, 0.6769], ["Zn", "2i", 0.2411, 0.2381, 0.2499], ["Zn", "2i", 0.2488, 0.5916, 0.9259], ["Zn", "2i", 0.4921, 0.1582, 0.8337]], "relaxed_in": "r²SCAN", "before_relaxation": {"source": "a calculated one from the Alexandria database", "space_group": "P-1", "cell": {"a": 4.8, "b": 6.001, "c": 6.096, "alpha": 83.84, "beta": 84.54, "gamma": 83.76}, "sites": [["Ni", "1a", 0, 0, 0], ["Pd", "2i", 0.2568, 0.894, 0.5897], ["Zn", "1h", 0.5, 0.5, 0.5], ["Zn", "2i", 0.0067, 0.3115, 0.6763], ["Zn", "2i", 0.2361, 0.2391, 0.2498], ["Zn", "2i", 0.2501, 0.5907, 0.9262], ["Zn", "2i", 0.4976, 0.1551, 0.8328]]}}, "notes_on_the_results": {"notes": ["Started from a learned potential's guess instead, DFT relaxes the crystal into another form, with space group P-1 and 13.56 Å³ per atom, which is 31 meV per atom lower, and which the energy above the hull doesn't count.", "Neighbours in that form: Ni has 12 Zn at 2.60 to 2.72 Å [cuboctahedron]. Pd has 10 Zn at 2.59 to 2.75 Å and 2 Pd at 2.82 and 2.84 Å [cuboctahedron]. Zn1 has 4 Pd (2 at 2.64 and 2 at 2.73 Å) and 8 Zn at 2.70 to 2.74 Å [cuboctahedron]. Zn2 and Zn3 have 8 Zn at 2.58 to 2.80 Å, 1 Ni at 2.62 to 2.65 Å and 3 Pd at 2.64 to 2.75 Å [cuboctahedron]. Zn4 and Zn5 have 9 Zn at 2.54 to 2.80 Å, 1 Pd at 2.59 to 2.65 Å and 2 Ni at 2.60 to 2.72 Å [cuboctahedron]. The shortest Ni–Pd distance is 3.66 Å.", "The other values and the later notes are of the crystal, and not of that form.", "No lower state came from starting with parallel or opposed spins."]}, "run_times": {"relaxation_and_ground_state": ["The learned potential PET-OMat, first guess at the structure, which DFT may not use (12 atoms): 14 s on 4 vCPUs (Intel Xeon).", "r²SCAN single point, 2 runs (12 atoms, 60 k-points, spin-polarised): 16 to 28 s each on 4 vCPUs (Intel Xeon).", "r²SCAN single point, 24 runs: from 5 s (12 atoms, 216 k-points, light settings) to 69 s (12 atoms, 616 k-points) on 16 vCPUs, summing to 12 min.", "r²SCAN relaxation, 5 runs (12 atoms): from 11 s (96 k-points, 6 steps) to 76 s (616 k-points, 9 steps) on 16 vCPUs, summing to 2.9 min.", "r²SCAN single point with band energies (12 atoms, 294 k-points, bands at 682 k-points): 32 s on 16 vCPUs (Intel Xeon).", "Together these used 4.1 vCPU-hours."]}}